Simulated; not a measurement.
{"formula": "YMgCo4", "space_group": "F-43m", "property": "electric field gradients and quadrupole couplings", "method": {"name": "r²SCAN", "program": "dft", "known_error": "In our tests on 74 crystals, none a known magnet or with a U, 83 quadrupole couplings lay typically 10% from the measured ones, but small ones can be far off, and in four salts with nearly degenerate d orbitals Fe's Mössbauer splittings were mostly 1.6 to 3 times too large."}, "notes": ["The gradients are for atoms at rest. Vzz is the tensor's principal value of largest size. A coupling is the size of eQVzz/h, for the isotope's tabulated quadrupole moment Q (Stone, IAEA, INDC(NDS)-0833, 2021).", "The gradients are those of the magnetic state, whose order, uneven filling of the orbitals or slight distortion can give a site a gradient or an asymmetry that the structure's symmetry forbids. Where it makes a site's atoms differ, the largest is given. An NQR line leaves out the hyperfine field of that order, which would split it.", "The remaining notes are on the crystal's structure and ground state.", "r²SCAN puts the magnetic metals Cr, Fe and Co too low in energy beside many of their compounds, so one that has been made can seem unstable, most of all where that element is among its competing phases.", "r²SCAN can give a metal moments that are too large, or that the real one lacks, and can choose the wrong order."], "structure": {"cell": {"a": 7.02}, "sites": [["Y", "4a", 0, 0, 0], ["Mg", "4c", 0.25, 0.25, 0.25], ["Co", "16e", 0.6251, 0.6251, 0.6251]], "relaxed_in": "r²SCAN", "starting_structure": "a calculated one from the Open Quantum Materials Database"}, "values": {"sites": {"Y": {"Vzz_1e21_V_per_m2": 0.0}, "Mg": {"Vzz_1e21_V_per_m2": 0.0}, "Co": {"Vzz_1e21_V_per_m2": -2.21, "asymmetry": 0.0, "Vzz_axis": "along ⟨111⟩", "isotope": "59Co", "quadrupole_coupling_size_MHz": 22.5, "highest_NQR_line_MHz": 4.82}}}, "ground_state": {"method": "r²SCAN", "program": "dft", "energy_above_hull_meV_per_atom": 24, "magnetic_order": "ferromagnetic"}, "notes_on_the_results": {"notes": ["Among the atoms of Co, Vzz lies along 4 different directions.", "By Löwdin's projections, Co's d orbitals hold 7.81 electrons, and dxy + dx²−y² − (dxz + dyz)/2 − dz² is +0.17, with z along the axis of Vzz. These counts move charge from anions to cations, so they compare only between sites with like neighbours, and to about 0.03 electron. A positive imbalance makes Vzz more positive, but uneven p orbitals, which aren't counted, often outweigh it."]}, "run_times": {"this_property": ["r²SCAN single point with electric field gradients (6 atoms, 17×17×17 k-mesh, spin-polarised): 27 s on 16 vCPUs (AMD EPYC).", "r²SCAN single point with electric field gradients (6 atoms, 13×13×13 k-mesh, spin-polarised): 60 s on 4 vCPUs (AMD EPYC).", "r²SCAN single point (6 atoms, 1,024 k-points, spin-polarised): 34 s on 4 vCPUs (AMD EPYC).", "Together these used 13 vCPU-minutes."]}}